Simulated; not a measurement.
{"formula": "La4AgTe3", "space_group": "P2/c", "property": "electric field gradients and quadrupole couplings", "method": {"name": "r²SCAN+rVV10", "program": "dft", "known_error": "In our tests on 74 crystals, 83 quadrupole couplings of various elements lay typically 10% from the measured ones, and within 25% four times in five, though small ones can be far off."}, "notes": ["The gradients are for atoms at rest. Vzz is the tensor's principal value of largest size. A coupling is the size of eQVzz/h, for the isotope's tabulated quadrupole moment Q (Stone, IAEA, INDC(NDS)-0833, 2021). A site's number counts its element's sites in the structure's order.", "Spin–orbit coupling is left out, which can move the gradients at and beside Te. In our tests it moved some heavy elements' by next to nothing, and Bi's in Bi₂Se₃ by over half."], "caution": "Some of these results are doubtful; see the notes after them.", "values": {"sites": {"Ag": {"Vzz_1e21_V_per_m2": 1.61, "asymmetry": 0.02}, "La1": {"Vzz_1e21_V_per_m2": 0.72, "asymmetry": 0.59, "Vzz_axis": "at 84° to its shortest bond (to Ag)", "isotope": "139La", "quadrupole_coupling_size_MHz": 3.59, "highest_NQR_line_MHz": 0.742}, "La2": {"Vzz_1e21_V_per_m2": 2.52, "asymmetry": 0.65, "Vzz_axis": "at 43° to its shortest bond (to Ag)", "isotope": "139La", "quadrupole_coupling_size_MHz": 12.6, "highest_NQR_line_MHz": 2.57}, "Te1": {"Vzz_1e21_V_per_m2": 1.01, "asymmetry": 0.42}, "Te2": {"Vzz_1e21_V_per_m2": -3.45, "asymmetry": 0.1}, "Te3": {"Vzz_1e21_V_per_m2": 3.59, "asymmetry": 0.35}}}, "structure": {"cell": {"a": 7.94, "b": 9.081, "c": 7.795, "beta": 109.45}, "sites": [["Ag", "2e", 0, 0.1244, 0.25], ["La", "4g", 0.2454, 0.3712, 0.4975], ["La", "4g", 0.2433, 0.1217, 1.0006], ["Te", "2e", 0, 0.6246, 0.25], ["Te", "2f", 0.5, 0.3773, 0.25], ["Te", "2f", 0.5, 0.8745, 0.25]], "relaxed_in": "r²SCAN+rVV10", "starting_structure": "a calculated one from the Alexandria database"}, "ground_state": {"method": "r²SCAN+rVV10", "program": "dft", "energy_above_hull_meV_per_atom": 39, "magnetic_order": "none"}, "notes_on_the_results": {"notes": ["At Ag, Te1, Te2 and Te3, a coarser mesh of k-points may change the gradient by up to a quarter, or by 0.04 × 10²¹ V/m² where it is small."]}, "run_times": {"this_property": ["r²SCAN+rVV10 single point with electric field gradients, 2 runs (16 atoms): 31 s (180 k-points) and 52 s (384 k-points) on 16 vCPUs (AMD EPYC)."]}}